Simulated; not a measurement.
{"formula": "FeIn3Ti2O10", "space_group": "P2_1", "property": "surface energy and band edges", "of": {"face": "(0 1 0)", "terminations": ["Fe, with InO2 at 0.12 Å beneath it as cut", "O, with InTiO2 at 0.35 Å beneath it as cut"]}, "method": {"name": "r²SCAN+U (U = 2.5 eV on Fe and 1.4 eV on Ti) on a slab", "program": "dft"}, "notes": ["The cut breaks 11.1 In–O (2.14 to 2.26 Å), 5.5 Fe–O (1.91 to 2.18 Å) and 2.8 Ti–O (1.99 Å) bonds per nm², for the two new faces together.", "The slab's two sides differ, so its energy and stress are their means, and any pair of numbers is in the order of the terminations.", "With a U, the d or f electrons at a face may have several states, and no other was sought.", "The slab is bare and stoichiometric. A learned potential (PET-OMat) chose its cut.", "The remaining notes are on the crystal's structure and ground state.", "In our tests on oxides, the gap in r²SCAN with a U missed measured ones by 0.5 eV on average, and was about as often too wide as too narrow.", "r²SCAN+U can choose the wrong magnetic order, or give one to a crystal that really has none."], "caution": "Some of these results are doubtful; see the notes after them.", "structure": {"cell": {"a": 5.925, "b": 10.119, "c": 6.411, "beta": 107.94}, "sites": [["Fe", "2a", 0.1901, 0, 0.493], ["In", "2a", 0.2289, 0.823, 0.9968], ["In", "2a", 0.2489, 0.153, 0.0027], ["In", "2a", 0.2712, 0.4882, 0.005], ["Ti", "2a", 0.2572, 0.6575, 0.5006], ["Ti", "2a", 0.303, 0.3101, 0.5093], ["O", "2a", 0.0531, 0.1985, 0.5031], ["O", "2a", 0.1061, 0.9881, 0.1641], ["O", "2a", 0.1411, 0.6559, 0.1689], ["O", "2a", 0.1431, 0.4727, 0.5005], ["O", "2a", 0.168, 0.32, 0.1714], ["O", "2a", 0.3359, 0.9888, 0.8323], ["O", "2a", 0.3601, 0.6562, 0.8321], ["O", "2a", 0.374, 0.8381, 0.4965], ["O", "2a", 0.3886, 0.3202, 0.8311], ["O", "2a", 0.4372, 0.1208, 0.494]], "relaxed_in": "r²SCAN+U (U = 2.5 eV on Fe and 1.4 eV on Ti)", "starting_structure": "a calculated one from the Materials Project", "slab": {"atoms": 192, "thickness_A": 30.4, "surface_cell": {"a": 5.93, "b": 12.36, "gamma": 80.8}}}, "values": {"mean_surface_energy_J_per_m2": null, "ionisation_energy_eV": null, "electron_affinity_eV": null}, "ground_state": {"method": "r²SCAN+U", "program": "dft", "energy_above_hull_meV_per_atom": 11, "magnetic_order": "antiferromagnetic"}, "notes_on_the_results": {"notes": ["As cut, the slab has an electric field inside, from a polar cut or from charge that passes between its sides, and it wasn't relaxed. Another termination of this face needn't have one. Such a field tilts a slab's levels, and makes its energy depend on its thickness. So its figures are unreliable, and none is given as a value."], "on_the_method": {"known_error": "None applies, since it gives no value."}}, "run_times": {"this_property": ["The learned potential PET-OMat, first guess at the structure, which DFT may not use (64 atoms): 8 s on 4 vCPUs (Intel Xeon).", "The learned potential PET-OMat, screening and relaxations of candidate slabs, 7 runs: from 8 s (at most 96 atoms) to 14 min (at most 200 atoms, 11 faces) on 16 vCPUs, summing to 24 min.", "r²SCAN+U relaxation in a fixed cell, 8 runs (spin-polarised, cell with vacuum): from 2.4 min (192 atoms, 2 k-points, 7 steps) to 12 min (320 atoms, 2 k-points, 8 steps) on 16 vCPUs, summing to 48 min.", "r²SCAN+U single point, 19 runs (spin-polarised): from 31 s (64 atoms, 28 k-points) to 19 min (320 atoms, 4 k-points, cell with vacuum) on 16 vCPUs, summing to 1.8 h.", "r²SCAN+U single point, 2 runs (spin-polarised, cell with vacuum): 43 min (192 atoms, 50 k-points) and 43 min (128 atoms, 60 k-points) on 32 vCPUs (Intel Xeon).", "r²SCAN+U single point with band energies, 2 runs (320 atoms, 4 k-points, bands at 9 k-points, spin-polarised, cell with vacuum): 8.6 to 9.0 min each on 32 vCPUs (AMD EPYC).", "r²SCAN+U single point with band energies, 3 runs (spin-polarised): from 33 s (64 atoms, 12 k-points, bands at 1 k-point) to 13 min (192 atoms, 4 k-points, bands at 12 k-points, cell with vacuum) on 16 vCPUs (Intel Xeon), summing to 25 min.", "HSE06 single point with band energies (64 atoms, 8 k-points, bands at 2 k-points, spin-polarised): 98 s on 32 vCPUs (AMD EPYC).", "HSE06 single point, 2 runs (128 atoms, 2 k-points, spin-polarised, cell with vacuum): 6.7 to 10 min each on 16 vCPUs (Intel Xeon).", "Together these used 114 vCPU-hours.", "These runs were for 7 cuts of its faces together."]}}